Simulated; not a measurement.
{"formula": "WSe2", "space_group": "P6_3/mmc", "property": "point defect", "of": {"defect": "Ga on W's site"}, "method": {"name": "DD-RSH-CAM supercell at one k-point, with the atoms relaxed from where r²SCAN+rVV10 left them after a search in PBEsol, and corrected for its size, with r²SCAN+rVV10's changes of energy in a larger supercell of 114 atoms", "program": "VASP 6.6.1, with our DFT code for the band gap and the permittivities, and pydefect 0.10.1 for the correction", "known_error": "This sort of defect wasn't checked systematically, but donors' levels deeper than 0.1 eV were 0.4 eV from measured ones on average, and anion vacancies' 0.2 eV; those tests had no larger supercell and no relaxation in the hybrid. This method failed a later check on impurities of many sorts, though it would have passed without the cases in Ge. It missed 6 of 24 measured levels, and we allowed at most a fifth. With each missed one put at a band edge, it was off by 19% of the gap on average, and a guess of mid-gap by 28%. That leaves out 82 more, which it hadn't settled or hadn't been run for. Of the 17 in hosts other than Ge it missed 3, and was off by 14%, against that guess's 25%."}, "notes": ["Charges from +1 to −1 were calculated, in a supercell of 54 atoms whose images lie 9.9 Å apart. There, at one mean-value k-point, away from Γ, VASP relaxed twelve defect structures with PBEsol, and then, with r²SCAN+rVV10, the best at each charge that the defect held. A relaxation stops, often at its first step in the second functional, once it is predicted to gain under 4 meV more in the first or 8 meV in the second, and that gain is counted. One that runs out of steps may have up to 50 meV left. The size correction (after Kumagai and Oba) uses a static permittivity of 6.4 to 14.6 by axis.", "No charge more negative than −1 was calculated, though it may reach one, so a level may be missing. This Ga has three valence electrons fewer than the W that it replaces, so the defect could take electrons as far as a charge of −3, and may well have further acceptor levels. Each charge's spin was chosen at a k-point that splits degenerate levels, and in PBEsol unless another came close there, so a higher one may be the true one. Only the nearest neighbours are listed, so longer bonds may be left out.", "The remaining notes are on the crystal's structure and ground state.", "The gap in r²SCAN+rVV10 is typically 20 to 30% too narrow, by our tests."], "caution": "Some of these results are doubtful; see the notes after them.", "values": {"host_band_gap_eV": 1.52, "stable_charges": [0, -1], "further_charges_may_be_stable": true, "transition_levels": [{"charges": "0/-1", "above_valence_band_eV": 0.59, "below_conduction_band_eV": 0.93}], "capture_of_a_carrier": {"charge_before": 0, "captures": "electron", "zero_phonon_line_eV": 0.93, "relaxation_energy_eV": 0.08, "mean_phonon_energy_meV": null, "huang_rhys_factor": null, "classical_barrier_to_nonradiative_capture_eV": null, "emission_peak_if_radiative_eV": 0.85, "emission_width_at_300_K_eV": 0.15}}, "structure": {"cell": {"a": 3.3, "c": 13.149}, "sites": [["W", "2c", "1/3", "2/3", 0.25], ["Se", "4f", "1/3", "2/3", 0.6233]], "relaxed_in": "r²SCAN+rVV10", "starting_structure": "a measured one from the Crystallography Open Database"}, "ground_state": {"method": "r²SCAN+rVV10", "program": "our DFT code", "energy_above_hull_meV_per_atom": 0, "magnetic_order": "none"}, "notes_on_the_results": {"notes": ["VASP then relaxed the perfect cell and three of the defect's structures in DD-RSH-CAM, on the same lattice but without dispersion forces. The perfect cell's atoms moved by up to 0.02 Å, which gained 0.21 eV, and the defect's structures were given the same moves beforehand. The valence-band top is the perfect cell's highest level, moved by r²SCAN's step from its k-point to the true top. The gap of 1.52 eV is DD-RSH-CAM's by our DFT code on r²SCAN's structure, plus the 0.02 eV by which relaxing widened it at the cell's k-point. These values leave out spin–orbit coupling, which narrows the ground state's gap by 0.08 eV. DD-RSH-CAM's share of exact exchange falls from 100% at short range to 8% at long range, which is the inverse of the crystal's electronic permittivity, and is half way between at 0.4 Å. Where a band edge is made of d levels whose shell isn't full, DD-RSH-CAM's gap can be far too wide: by 1 to 3 eV in the monoxides from MnO to NiO (Liu et al., 2020, J. Phys.: Condens. Matter 32, 015502). In our tests it is 0.7 eV too wide in TiO₂, whose shell is empty, and in LiCoO₂, whose cobalt has no moment, it is 6.5 eV where HSE06 gives 4.2.", "With r²SCAN+rVV10, VASP also relaxed the states that are stable or nearly so in a larger supercell, of 114 atoms whose images lie 14.4 Å apart, and corrected them likewise. That changed their energies by +0.36 eV at +1, +0.11 eV at 0 and +0.10 eV at −1. DD-RSH-CAM wasn't run in that cell, and its energies at those charges are given the same changes.", "As the Fermi level rises through the gap, the defect's charge goes from 0 to −1. (0/−1) lies 0.59 eV above the valence-band top and 0.93 eV below the conduction-band bottom. No positive state was found to be stable in the gap (though the crossing (+1/0) lies only 0.26 eV inside the valence band).", "Counting from the valence-band top, the study from r²SCAN+rVV10's energies, in HSE06's gap of 1.5 eV, has (0/−1) at 0.57 eV. That puts (0/−1) 0.93 eV below HSE06's conduction-band bottom.", "At a charge of −1, with two unpaired electrons and 79% of the atoms' spin on five W, it has 6 Se at 2.53 to 2.57 Å, where W had 6 Se at 2.51 Å. At a charge of 0, with one unpaired electron and 64% of the atoms' spin on two W, it has 6 Se at 2.53 to 2.60 Å, where W had 6 Se at 2.51 Å.", "The defect's own relaxation in DD-RSH-CAM gained 0.01 eV at +1, 0.00 eV at 0 and 0.00 eV at −1.", "At a charge of 0 the defect can capture an electron from the conduction-band bottom, which frees 0.93 eV. The atoms then move, by 1.6 amu^½ Å in mass-weighted distance, and give 0.08 eV to phonons, so the emission peaks at 0.85 eV. They relax too little within the cell for the phonons' energy to be told from noise, but by a classical estimate the band is 0.15 eV wide at half its height at 300 K. As it came, that energy is 18 meV, for a Huang–Rhys factor of 4.4, which is only for information. The two states' parabolas cross 2.2 eV up, which is the classical barrier to capture without light. Any error in DD-RSH-CAM's gap passes into these energies. With so little relaxation the barrier can't be told from noise either. This hybrid's light wasn't checked against measurement.", "In r²SCAN another spin lay about as low at a charge of −1. The hybrid wasn't run with that spin, so such a charge may be more stable than it seems here.", "The functionals r²SCAN+rVV10, HSE06 and DD-RSH-CAM agree that this defect can turn negative (an acceptor level), and that it is stable at a charge of 0 and −1. A level counts here however deep it is, and needn't dope the crystal. Further charges may be stable in each. The one level that can be compared is (0/−1): r²SCAN+rVV10, HSE06 and DD-RSH-CAM put it 38%, 39% and 39% of the way up their gaps, and differ by 1% of the gap. These results aren't independent: each hybrid starts from r²SCAN+rVV10's structures and spins and tries no other charge, and r²SCAN+rVV10 takes HSE06's band edges.", "Across a series of dopants on W's site in this crystal, r²SCAN+rVV10, HSE06 and DD-RSH-CAM mostly agree on the trend of the levels that all three give as values. Among 15 dopants, 109 pairs of those levels have the same charges and lie at least 5% of the gap apart in some functional, and all three put 108 of these pairs in the same order. That leaves out any level that one of them doesn't settle, on which they may agree less. On whether a dopant can turn positive, negative, both or neither anywhere in the gap, they agree for 13 of the 15 whose stable charges all three give."]}, "run_times": {"this_property": ["Our DFT code, r²SCAN DFPT permittivity and Born charges with their ground state (6 atoms, 128 k-points, further k-points of its own for the field's response): 41 s on 4 vCPUs (Intel Xeon).", "Our DFT code, RPA@r²SCAN dielectric matrix at one q-point with its ground state (6 atoms, 9 k-points, 1,113 empty bands, 150 eV screening cutoff): 21 s on 16 vCPUs (Intel Xeon).", "Our DFT code, DD-RSH-CAM single point (6 atoms, 128 k-points): 33 s on 16 vCPUs (Intel Xeon).", "Our DFT code, DD-RSH-CAM's screened stand-in single point with band energies (6 atoms, 128 k-points, bands at 3 k-points): 23 s on 16 vCPUs (AMD EPYC).", "Our DFT code, r²SCAN single point, 2 runs (6 atoms): 4 s (363 k-points) and 6 s (98 k-points) on 4 vCPUs.", "Our DFT code, r²SCAN single point with band energies, 3 runs (6 atoms): from 4 s (98 k-points, bands at 27 k-points) to 15 s (243 k-points, bands at 4 k-points) on 4 vCPUs, summing to 28 s.", "Our DFT code, HSE06 single point with band energies (6 atoms, 128 k-points, bands at 3 k-points): 21 s on 16 vCPUs (AMD EPYC).", "Our DFT code, r²SCAN DFPT Γ-point phonons, permittivity and Born charges with their ground state (6 atoms, 128 k-points, further k-points of its own for the field's response): 44 s on 4 vCPUs (AMD EPYC 9R45).", "pydefect, finite-size charge corrections, 18 runs: 2 to 3 s each on 4 vCPUs (AMD EPYC), summing to 39 s.", "Its runs, timed or not, include those on the perfect crystal, and the semilocal search for the defect's structures."]}}